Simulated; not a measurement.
{"formula": "Sr3WO6", "space_group": "P2_1/c", "property": "Bader charges", "method": {"name": "r²SCAN, with Bader's analysis of the density", "program": "our DFT code", "known_error": "In our tests on over 100 crystals, our DFT code's and VASP's mean charges of an element differed by 0.01 e in the median, and by about 0.3 e at most, in perchlorates, where our DFT code's match a calculation with all the electrons."}, "notes": ["A Bader charge is not an oxidation state: in a salt it's usually smaller, and in an alloy it also counts how the atoms share the space.", "Our own script averages the atoms' charges, and gives any maximum of the density on a bond between two like atoms of a non-metal or metalloid to those atoms.", "The values leave out spin–orbit coupling.", "The remaining notes are on the crystal's structure and ground state.", "In a wide-gap oxide of Ti, V, Nb, Ta, Mo or W, the gap in r²SCAN is typically 0 to 15% below the measured edge of absorption, by our tests."], "values": {"mean_charges_e": {"Sr": 1.62, "W": 3.15, "O": -1.33}, "mean_basin_volumes_Å3": {"Sr": 16.6, "W": 8.6, "O": 14.9}}, "structure": {"cell": {"a": 5.821, "b": 6.07, "c": 10.18, "beta": 124.89}, "sites": [["Sr", "2a", 0, 0, 0], ["Sr", "4e", 0.2314, 0.0519, 0.7454], ["W", "2d", 0.5, 0, 0.5], ["O", "4e", 0.1858, 0.1731, 0.4552], ["O", "4e", 0.2697, 0.7371, 0.4355], ["O", "4e", 0.385, 0.0467, 0.2828]], "relaxed_in": "r²SCAN", "starting_structure": "a calculated one from the Materials Project"}, "ground_state": {"method": "r²SCAN", "program": "our DFT code", "energy_above_hull_meV_per_atom": 6, "magnetic_order": "none"}, "notes_on_the_results": {"notes": ["The remaining notes are on the crystal's structure and ground state.", "The crystal lies 6 meV per atom above another structure of this formula, one from the Materials Project in space group P1."]}, "run_times": {"this_property": ["Our DFT code, r²SCAN single point with Bader charges (20 atoms, 140 k-points): 11 s on 16 vCPUs (AMD EPYC)."]}}